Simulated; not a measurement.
{"formula": "Ra2LuPaO6", "space_group": "Fm-3m", "property": "band gap", "method": {"name": "HSE06, without phonons or spin–orbit coupling, but for the values that name the coupling", "program": "dft", "known_error": "In our three tests on gaps that end in an empty f level, HSE06 without spin–orbit coupling lay 0 to 1.1 eV above the measured optical gap."}, "notes": ["The change that spin–orbit coupling makes to the gap is from HSE06 made self-consistent with it.", "The remaining notes are on the crystal's structure and ground state.", "Nearly all the compounds of Ra from which the hull is built are copies of like elements' compounds, so a missing competing phase is likelier than usual.", "Few compounds of Pa have been made, so a missing competing phase is likelier than usual."], "structure": {"cell": {"a": 8.79}, "sites": [["Ra", "8c", 0.25, 0.25, 0.25], ["Lu", "4a", 0, 0, 0], ["Pa", "4b", 0.5, 0.5, 0.5], ["O", "24e", 0.2519, 0, 0]], "relaxed_in": "r²SCAN", "starting_structure": "a guess, made by putting other elements into another crystal's structure, with its cell estimated from like compounds, by learned potentials and a fit to DFT's volumes"}, "values": {"band_gap_eV": 5.37, "gap_type": "indirect", "valence_top_at": "W", "conduction_bottom_at": "L", "least_direct_gap_eV": 5.43, "least_direct_gap_at": "W", "band_gap_with_spin_orbit_eV": 5.08, "least_direct_gap_with_spin_orbit_eV": 5.15}, "ground_state": {"method": "r²SCAN", "program": "dft", "energy_above_hull_meV_per_atom": 0, "band_gap_eV": 3.64, "band_gap_with_spin_orbit_eV": 3.31, "magnetic_order": "none"}, "run_times": {"this_property": ["HSE06 single point with band energies, 2 runs (10 atoms, 3×3×3 k-mesh): 73 s (bands at 2 k-points) and 75 s (bands at 5 k-points) on 16 vCPUs.", "HSE06+SOC single point with band energies (10 atoms, 3×3×3 k-mesh, bands at 2 k-points): 4.5 min on 32 vCPUs (Intel Xeon).", "Together these used 3.1 vCPU-hours."]}}